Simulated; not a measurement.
{"formula": "Cu3PSe4", "space_group": "Pmn2_1", "property": "point defect", "of": {"defect": "O on Se's site", "site": ["Se", "4b", 0.2427, 0.6639, 0.6168]}, "method": {"name": "HSE06 supercell at one k-point, with the atoms held where r²SCAN left them after a search in PBEsol, and corrected for its size", "program": "VASP 6.6.1, with our DFT code for the band gap and the permittivities, and pydefect 0.10.1 for the correction", "known_error": "This sort of defect wasn't checked systematically, but donors' levels deeper than 0.1 eV were 0.3 eV from measured ones on average, and anion vacancies' 0.5 eV."}, "notes": ["Charges from +2 to −2 were calculated, in a supercell of 64 atoms whose images lie 12.0 Å apart. There, at one mean-value k-point, away from Γ, VASP relaxed 16 defect structures with PBEsol, and then, with r²SCAN, the best at each charge that the defect held. A relaxation stops, often at its first step in the second functional, once it is predicted to gain under 4 meV more in the first or 8 meV in the second, and that gain is counted. One that runs out of steps may have up to 50 meV left. The size correction (after Kumagai and Oba) uses a static permittivity of 12.3 to 13.1 by axis, from our DFT code's perturbation theory with r²SCAN. That functional gives this crystal a direct gap of only 0.34 eV, so the permittivity is a rough one, from a coarse k-mesh that avoids the points of high symmetry. Of three sites it is on the one that is lowest at a charge of 0, by 0.21 and 0.40 eV in PBEsol. Its other charges were started only there, and on another site its levels may differ.", "An electron that might trap itself beside it wasn't sought. Only the nearest neighbours are listed, so longer bonds may be left out.", "The remaining notes are on the crystal's structure and ground state.", "r²SCAN puts Cu's and Ag's filled d levels too high, so such a compound's gap is typically 0.6 to 1.1 eV too narrow, and can close."], "values": {"host_band_gap_eV": 1.06, "stable_charges": [0], "transition_levels": []}, "structure": {"cell": {"a": 7.675, "b": 6.668, "c": 6.377}, "sites": [["Cu", "2a", 0, 0.1539, 0], ["Cu", "4b", 0.2465, 0.3242, 0.4897], ["P", "2a", 0, 0.8275, 0.4989], ["Se", "2a", 0, 0.1453, 0.623], ["Se", "2a", 0, 0.8214, 0.1423], ["Se", "4b", 0.2427, 0.6639, 0.6168]], "relaxed_in": "r²SCAN", "starting_structure": "a measured one from the Crystallography Open Database"}, "ground_state": {"method": "r²SCAN", "program": "our DFT code", "energy_above_hull_meV_per_atom": 0, "magnetic_order": "none"}, "notes_on_the_results": {"notes": ["VASP then ran HSE06 on two of the defect's structures and on the perfect cell, with the atoms held. Those are the states that were stable in r²SCAN or might become so, and the hybrid hasn't tested any other charge. The valence-band top is the perfect cell's highest level, moved by r²SCAN's step from its k-point to the true top, and the gap of 1.1 eV is HSE06's by our DFT code.", "The defect is neutral at every Fermi level, with no level found in the gap. No positive state was found to be stable in the gap. No negative state was found to be stable in the gap (though the crossing (0/−2) lies only 0.29 eV inside the conduction band).", "Counting from the valence-band top, the study from r²SCAN's energies, in the same gap, has no level in the gap.", "At a charge of 0, it has 1 P at 1.51 Å and 1 Cu at 2.01 Å, where Se had 1 P at 2.29 Å and 3 Cu at 2.38 to 2.44 Å, and lies 0.7 Å off the site, and 2 Cu atoms have moved 0.6 to 0.8 Å away from the defect's site."]}, "run_times": {"this_property": ["Our DFT code, r²SCAN single point (16 atoms, 36 k-points): 10 s on 4 vCPUs (AMD EPYC).", "Our DFT code, HSE06 single point with band energies (16 atoms, 54 k-points, bands at 3 k-points): 4.8 min on 16 vCPUs (AMD EPYC).", "Our DFT code, r²SCAN single point with band energies (16 atoms, 64 k-points, bands at 4 k-points): 28 s on 4 vCPUs (AMD EPYC).", "Our DFT code, r²SCAN DFPT permittivity and Born charges with their ground state (16 atoms, 36 k-points): 5.7 min on 16 vCPUs (AMD EPYC).", "Our DFT code, r²SCAN DFPT Γ-point phonons with their ground state (16 atoms, 36 k-points): 51 min on 16 vCPUs (AMD EPYC).", "pydefect, finite-size charge corrections, 15 runs: 2 s each on 4 vCPUs, summing to 30 s.", "Its runs, timed or not, include those on the perfect crystal, and the semilocal search for the defect's structures."]}}